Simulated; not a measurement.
{"formula": "In4Sn3O12", "space_group": "P-1", "property": "electronic permittivity and Born charges", "method": {"name": "HSE06 perturbation theory, with the ions held, on the structure from r²SCAN", "program": "dft", "known_error": "In our tests of HSE06 on 19 crystals without moments, the electronic permittivity was typically 2% from the measured one, and at worst 35% too low."}, "notes": ["Those differ slightly, which adds to the error of any difference between the runs, and can by itself fail a check.", "The indices and the reflectance, at normal incidence, hold well below the gap and above the vibrations, and the polarisability is by Clausius and Mossotti's relation. A single permittivity is a mean over directions, and the single index and the reflectance follow from the mean electronic permittivity. The principal indices are listed lowest first, and the birefringence is their spread.", "Tensors have x along a and y in the plane of a and b, and a Born tensor is that of the atom at its site's listed position, with a row for each direction of the field. An element's sites are numbered in the structure's order.", "The structure's stability wasn't tested in HSE06.", "The values leave out spin–orbit coupling.", "The remaining notes are on the crystal's structure and ground state.", "The gap of an oxide of Zn, Cd, In or tetravalent Sn in r²SCAN is often half the real one."], "caution": "Some of these results are doubtful; see the notes after them.", "structure": {"cell": {"a": 6.175, "b": 6.278, "c": 12.513, "alpha": 99.46, "beta": 99.6, "gamma": 99.27}, "sites": [["In", "2i", 0.105, 0.1345, 0.4068], ["In", "2i", 0.185, 0.3931, 0.6838], ["In", "2i", 0.2025, 0.396, 0.1857], ["In", "2i", 0.3623, 0.6845, 0.9484], ["Sn", "2i", 0.1017, 0.1415, 0.9087], ["Sn", "2i", 0.3588, 0.6758, 0.4486], ["Sn", "2i", 0.4942, 0.9945, 0.7473], ["O", "2i", 0.0745, 0.4132, 0.8415], ["O", "2i", 0.0869, 0.8368, 0.9626], ["O", "2i", 0.0904, 0.8188, 0.4601], ["O", "2i", 0.0952, 0.4228, 0.3424], ["O", "2i", 0.1818, 0.0452, 0.1999], ["O", "2i", 0.1816, 0.0555, 0.7039], ["O", "2i", 0.311, 0.4089, 0.0374], ["O", "2i", 0.3298, 0.4268, 0.5434], ["O", "2i", 0.4075, 0.7004, 0.2895], ["O", "2i", 0.4161, 0.6826, 0.7795], ["O", "2i", 0.4309, 0.1012, 0.9031], ["O", "2i", 0.4545, 0.1117, 0.4111]], "relaxed_in": "r²SCAN", "starting_structure": "a calculated one from the Materials Project"}, "values": {"electronic_permittivity": 4.14, "refractive_index": 2.04, "principal_refractive_indices": [2.032, 2.036, 2.039], "birefringence": 0.007, "reflectance_below_the_gap": 0.116, "electronic_polarisability_Å3_per_formula_unit": 28.3, "electronic_permittivity_tensor": [[4.15, 0, 0.01], [0, 4.13, -0.01], [0.01, -0.01, 4.15]], "born_charges_e": [{"site": "In1", "mean": 3.43, "tensor": [[3.41, 0.24, 0], [0.24, 3.53, 0.02], [-0.04, 0.03, 3.35]]}, {"site": "In2", "mean": 3.46, "tensor": [[3.55, -0.03, -0.01], [0.09, 3.34, 0.09], [-0.1, 0.14, 3.48]]}, {"site": "In3", "mean": 3.47, "tensor": [[3.44, -0.18, 0.02], [-0.2, 3.4, 0.28], [-0.02, 0.26, 3.56]]}, {"site": "In4", "mean": 3.43, "tensor": [[3.45, -0.05, 0.24], [0.04, 3.48, -0.04], [0.21, 0.03, 3.37]]}, {"site": "Sn1", "mean": 4.27, "tensor": [[4.15, 0.4, 0.02], [0.34, 4.28, -0.05], [-0.11, 0, 4.39]]}, {"site": "Sn2", "mean": 4.2, "tensor": [[4.13, -0.13, 0.28], [-0.09, 4.24, -0.1], [0.39, 0.07, 4.25]]}, {"site": "Sn3", "mean": 4.22, "tensor": [[4.31, -0.18, -0.4], [-0.33, 4.17, -0.18], [-0.18, -0.49, 4.16]]}, {"site": "O1", "mean": -2.21, "tensor": [[-2.03, 0.21, -0.07], [0.13, -2.48, 0.23], [-0.09, 0.19, -2.13]]}, {"site": "O2", "mean": -2.23, "tensor": [[-2.37, 0.13, 0.22], [0.13, -2.22, 0.01], [0.28, 0.1, -2.09]]}, {"site": "O3", "mean": -2.22, "tensor": [[-2.52, 0.26, 0.11], [0.22, -2.11, -0.07], [0.15, -0.04, -2.01]]}, {"site": "O4", "mean": -2.2, "tensor": [[-2.08, 0.1, -0.12], [0.05, -2.37, 0.06], [-0.17, 0.02, -2.17]]}, {"site": "O5", "mean": -2.22, "tensor": [[-2.47, -0.08, -0.47], [-0.09, -2.1, -0.15], [-0.51, -0.08, -2.08]]}, {"site": "O6", "mean": -2.18, "tensor": [[-2.39, 0.11, -0.27], [0.04, -2.09, -0.06], [-0.31, 0.01, -2.06]]}, {"site": "O7", "mean": -2.19, "tensor": [[-2.08, -0.2, 0.03], [-0.17, -2.13, 0.11], [0.06, 0.01, -2.36]]}, {"site": "O8", "mean": -2.22, "tensor": [[-2.21, -0.08, 0.12], [-0.01, -2.2, 0.32], [0.13, 0.25, -2.24]]}, {"site": "O9", "mean": -2.21, "tensor": [[-1.87, -0.28, 0.16], [-0.25, -2.52, 0.16], [0.08, 0.08, -2.23]]}, {"site": "O10", "mean": -2.22, "tensor": [[-2.01, -0.21, 0.03], [-0.23, -2.54, 0.05], [-0.02, -0.01, -2.11]]}, {"site": "O11", "mean": -2.2, "tensor": [[-2.31, 0.03, 0.11], [0.09, -1.8, -0.27], [0.21, -0.25, -2.48]]}, {"site": "O12", "mean": -2.2, "tensor": [[-2.09, -0.05, 0], [0.01, -1.89, -0.41], [0.05, -0.32, -2.62]]}]}, "ground_state": {"method": "r²SCAN", "program": "dft", "energy_above_hull_meV_per_atom": 39, "magnetic_order": "none"}, "notes_on_the_results": {"notes": ["The field's k-mesh was a little too coarse. So HSE06's response is corrected by two thirds of the change that r²SCAN shows from that mesh to a converged one, since HSE06's electronic permittivity changed by about that share in our tests. Uncorrected, the mean electronic permittivity is 4.10."]}, "run_times": {"this_property": ["HSE06 single point (38 atoms, 12 k-points): 21 s on 16 vCPUs (AMD EPYC).", "HSE06 DFPT permittivity and Born charges with their ground state (38 atoms, 12 k-points): 22 min on 32 vCPUs (Intel Xeon).", "r²SCAN DFPT permittivity and Born charges with their ground state (38 atoms, 12 k-points): 4.1 min on 16 vCPUs (Intel Xeon).", "r²SCAN DFPT permittivity and Born charges with their ground state (38 atoms, 36 k-points, further k-points of its own for the field's response): 19 s on one H100 GPU.", "Together these used 13 vCPU-hours and 19 s of an H100."]}}